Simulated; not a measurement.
{"formula": "AgTa(PO4)2", "space_group": "C2/m", "property": "spin–orbit splittings at the band edges", "method": {"name": "r²SCAN with spin–orbit coupling", "program": "dft", "known_error": "In our tests on 11 semiconductors with no atom heavier than tellurium, r²SCAN's split-off energies were typically 5% under the measured ones (in Carrier and Wei, arXiv:cond-mat/0403409), while its gaps are usually too narrow, and its spin splittings have had only one test against measurement (Sakano et al., arXiv:1205.3005)."}, "notes": ["The bands, and so the gap, were made self-consistent with spin–orbit coupling, with no atom moved.", "The crystal has an inversion, which with time reversal keeps every level twofold, so no band's spins are split.", "Coordinates of k are in the reciprocal axes of the conventional cell.", "The remaining notes are on the crystal's structure and ground state.", "r²SCAN puts Cu's and Ag's filled d levels too high, so such a compound's gap is typically 0.8 to 1.5 eV too narrow, and can close.", "With spin–orbit coupling a gap in r²SCAN is usually too narrow, so it needn't be nearer the real one than the gap without."], "values": {"r²SCAN_gap_without_the_coupling_eV": 2.68, "r²SCAN_gap_with_the_coupling_eV": 2.56, "valence_top_at": "zone-boundary point k = (0.5, 0.5, −0.5)", "conduction_bottom_at": "Γ", "valence_spin_splitting_meV": 0, "valence_spin_splitting_coefficient_α_eV_Å": 0, "conduction_spin_splitting_meV": 0, "conduction_spin_splitting_coefficient_α_eV_Å": 0}, "structure": {"cell": {"a": 8.653, "b": 5.262, "c": 8.106, "beta": 99.32}, "sites": [["Ag", "2a", 0, 0, 0], ["Ta", "2c", 0, 0, 0.5], ["P", "4i", 0.3159, 0, 0.2907], ["O", "4i", 0.1984, 0, 0.417], ["O", "4i", 0.239, 0, 0.1135], ["O", "8j", 0.0778, 0.2643, 0.6653]], "relaxed_in": "r²SCAN", "starting_structure": "a calculated one from the Alexandria database"}, "ground_state": {"method": "r²SCAN", "program": "dft", "energy_above_hull_meV_per_atom": 13, "magnetic_order": "none"}, "notes_on_the_results": {"notes": ["Without the coupling, neither edge is a threefold level that lies clear of the other bands, so no split-off energy is given."]}, "run_times": {"this_property": ["r²SCAN+SOC single point with band energies (12 atoms, 63 k-points, with a search for the band edges over many further k-points): 16 s on 16 vCPUs (AMD EPYC)."]}}